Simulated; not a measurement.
{"series": "adsorption of a growth species, as the crystal changes (reaction: GaCl(g) → GaCl*; face: (001)-2×1; cover: none)", "what_changes": "the crystal", "about": "These values are gathered from the members' own records, and the series may have further members that aren't given here. A pair of members is compared in the methods that have both. The methods disagree on it if two put it in opposite orders, each by more than any stated margin, and it's otherwise too close to tell if one is within that margin. Signs are counted likewise. A percentage is null where the mean size is within the margin. Agreement between methods doesn't show that they're right.", "quantities": [{"quantity": "the adsorption energy, in eV", "methods_and_checks": ["Plane-wave PAW DFT on slabs in the DFT code, with no zero-point terms. A learned potential proposed the structures, r²SCAN+rVV10 converged them, and any other method is a single point on those. This sort of step hasn't been checked against measurements. Where 17 of our saddles' energies from the gas were set against experiments, mostly for small molecules on silicon and metals, r²SCAN+rVV10 was off by 0.38 eV on average (70% of their mean size), and too low in 16. On the same structures the error was 0.30 eV (55%) in rev-vdW-DF2, 0.28 eV (51%) in RPBE. RPBE has no dispersion term, so can put a state that dispersion binds, as it does a large adsorbed molecule, far too high. The methods' agreement is therefore also counted without it."], "members": [{"member": "Ge", "r²SCAN+rVV10": -1.49, "HSE06-D3(BJ)": -1.43, "rev-vdW-DF2": -1.06, "RPBE": -0.52}, {"member": "Si", "r²SCAN+rVV10": -1.74, "HSE06-D3(BJ)": -1.67, "rev-vdW-DF2": -1.33, "RPBE": -0.8}], "agreement": {"margin": 0.03, "all methods but RPBE": {"on_each_member's_sign": {"agree": 2, "disagree": 0}, "on_each_pair's_order": {"agree": 1, "disagree": 0}}, "all methods": {"on_each_member's_sign": {"agree": 2, "disagree": 0}, "on_each_pair's_order": {"agree": 1, "disagree": 0}}, "HSE06-D3(BJ) against r²SCAN+rVV10": {"on_each_member's_sign": {"agree": 2, "disagree": 0}, "on_each_pair's_order": {"agree": 1, "disagree": 0}, "mean_difference": 0.065, "mean_absolute_difference_as_percent_of_the_mean_size": 4.0, "mean_absolute_difference_in_changes_between_members_as_percent_of_their_mean_size": 4.0}, "rev-vdW-DF2 against r²SCAN+rVV10": {"on_each_member's_sign": {"agree": 2, "disagree": 0}, "on_each_pair's_order": {"agree": 1, "disagree": 0}, "mean_difference": 0.42, "mean_absolute_difference_as_percent_of_the_mean_size": 26.0, "mean_absolute_difference_in_changes_between_members_as_percent_of_their_mean_size": 8.0}, "RPBE against r²SCAN+rVV10": {"on_each_member's_sign": {"agree": 2, "disagree": 0}, "on_each_pair's_order": {"agree": 1, "disagree": 0}, "mean_difference": 0.955, "mean_absolute_difference_as_percent_of_the_mean_size": 59.1, "mean_absolute_difference_in_changes_between_members_as_percent_of_their_mean_size": 12.0}}}]}